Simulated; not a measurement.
{"formula": "Pu2RuPb", "space_group": "P4/mmm", "property": "Bader charges", "method": {"name": "r²SCAN, with Bader's analysis of the density", "program": "our DFT code", "known_error": "In our tests on over 100 crystals, our DFT code's and VASP's mean charges of an element differed by 0.01 e in the median, and by about 0.3 e at most, in perchlorates, where our DFT code's match a calculation with all the electrons."}, "notes": ["A Bader charge is not an oxidation state: in a salt it's usually smaller, and in an alloy it also counts how the atoms share the space.", "Our own script averages the atoms' charges, and gives any maximum of the density on a bond between two like atoms of a non-metal or metalloid to those atoms.", "Electrons between the atoms, as in an electride, count as an atom's unless the density has a maximum there.", "The values leave out spin–orbit coupling.", "The remaining notes are on the crystal's structure and ground state.", "A partly filled 5f shell has several states in r²SCAN, and a calculation can end in one that is up to 0.1 eV per atom above the lowest, with another gap and another ranking of the magnetic orders. In our tests, r²SCAN's volumes for metals with moments on plutonium ran from 6% too small to 10% too large.", "The ground state's moments on plutonium are the spins alone, without the orbital moments that spin–orbit coupling brings. The real moments on plutonium, and their order, may be quite different, and in many such metals they vanish.", "DFT can miss strong correlation in the 5f bands of plutonium, so the real states at the Fermi level may be quite different.", "r²SCAN can give a metal moments that are too large, or that the real one lacks, and can choose the wrong order."], "caution": "The crystal's structure or ground state is in some doubt; see the notes after the results.", "values": {"mean_charges_e": {"Pu": 0.96, "Ru": -1.3, "Pb": -0.63}, "mean_basin_volumes_Å3": {"Pu": 21.9, "Ru": 21.5, "Pb": 30.9}}, "structure": {"cell": {"a": 3.318, "c": 8.736}, "sites": [["Pu", "2g", 0, 0, 0.2011], ["Ru", "1c", 0.5, 0.5, 0], ["Pb", "1d", 0.5, 0.5, 0.5]], "relaxed_in": "r²SCAN", "starting_structure": "a calculated one from the Open Quantum Materials Database"}, "ground_state": {"method": "r²SCAN", "program": "our DFT code", "energy_above_hull_meV_per_atom": 46, "magnetic_order": "antiferromagnetic"}, "notes_on_the_results": {"notes": ["The remaining notes are on the crystal's structure and ground state.", "In its magnetic order, a distortion strains the crystal by up to 1.4%, which is averaged out in the structure that is given."]}, "run_times": {"this_property": ["Our DFT code, r²SCAN single point with Bader charges (8 atoms, 1,152 k-points, spin-polarised): 5.0 min on 16 vCPUs (Intel Xeon)."]}}